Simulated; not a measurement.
{"formula": "CsHoZnTe3", "space_group": "Cmcm", "property": "relaxed structure and ground state", "method": {"name": "PBEsol", "program": "our DFT code", "in_general": "The crystal is relaxed with density functional theory in our DFT code, a plane-wave PAW code, using PBEsol, a GGA functional, with spin. DFT starts from a learned potential's guess (PET-MAD or PET-OMat) where that lies near the starting structure, and from the starting structure too where the guess goes far. A few collinear magnetic orders are tried wherever a moment survives, and the relaxation keeps the starting symmetry unless such an order lowers it. All this is at 0 K, for perfectly ordered crystals, without zero-point energy, spin–orbit coupling, a Hubbard U or long-range dispersion forces.", "caveats": ["Holding 4f in the core can leave false steps in formation energy against La and Lu, which keep it in the valence. We haven't measured them in PBEsol. A frozen 4f shell overstates the lanthanides' contraction. In our r²SCAN tests against measured cells, insulators' volumes were typically 2% too large with Pr or Nd and 1 to 2% too small with Dy to Tm, against 0.5% too large with Y, La or Lu.", "Spin–orbit coupling, which is left out, may narrow this gap. In our tests on 257 tellurides, pooled over methods from PBE and r²SCAN to hybrids and G₀W₀, it took 0.2 eV off the gap in the median, and up to 0.6.", "Our PAW files hold the 4f electrons of Ho in the core, as those of a trivalent ion, so its 4f moments and levels are left out unless a method treats that shell by name."]}, "notes": ["Ho is calculated as trivalent, with its 4f electrons held in the core, so their moment and levels are left out. Its PAW file is pslibrary's, regenerated by Quantum ESPRESSO 7.5's atomic code with an added f projector that was set by agreement with VASP.", "Holding 4f in the core can leave false steps in formation energy against La and Lu, which keep it in the valence. We haven't measured them in PBEsol. A frozen 4f shell overstates the lanthanides' contraction. In our r²SCAN tests against measured cells, insulators' volumes were typically 2% too large with Pr or Nd and 1 to 2% too small with Dy to Tm, against 0.5% too large with Y, La or Lu."], "values": {"volume_Å3_per_atom": 34.69, "density_g_per_cm3": 5.95, "formation_energy_eV_per_atom": -1.076, "band_gap_eV": 1.25, "least_direct_gap_eV": 1.25, "magnetic_order_without_4f_moments": "none"}, "structure": {"cell": {"a": 4.331, "b": 16.781, "c": 11.454}, "sites": [["Cs", "4c", 0, 0.2527, 0.25], ["Ho", "4a", 0, 0, 0], ["Zn", "4c", 0, 0.5365, 0.25], ["Te", "4c", 0, 0.9388, 0.25], ["Te", "8f", 0, 0.3789, 0.5571]], "relaxed_in": "PBEsol", "starting_structure": "a measured one from the Crystallography Open Database", "before_relaxation": {"space_group": "Cmcm", "cell": {"a": 4.376, "b": 16.721, "c": 11.582}, "sites": [["Cs", "4c", 0, 0.2555, 0.25], ["Ho", "4a", 0, 0, 0], ["Zn", "4c", 0, 0.5397, 0.25], ["Te", "4c", 0, 0.9411, 0.25], ["Te", "8f", 0, 0.3776, 0.556]]}}, "measured": ["Measured at 153 K: a = 4.376 Å, b = 16.721 Å and c = 11.582 Å (Yao et al., Inorganic Chemistry, 2004; COD 4312035). The relaxed volume is 1.8% smaller. In the measured cell, the relaxed fractional coordinates put every atom within 0.06 Å of its measured place."], "notes_on_the_results": {"notes": ["Relaxed CsHoZnTe₃: space group Cmcm, 12 atoms in the primitive cell, 34.69 Å³ per atom, 5.95 g/cm³", "Neighbours: Cs has 8 Te (6 at 3.80 and 2 at 4.11 Å). Ho has 6 Te at 3.04 Å [HoTe₆ octahedron]. Zn has 4 Te (2 at 2.63 and 2 at 2.72 Å) [ZnTe₄ tetrahedron, angles 106 to 115°]. Te1 has 2 Zn at 2.72 Å (106° apart), 2 Ho at 3.04 Å and 2 Cs at 3.80 Å. Te2 has 1 Zn at 2.63 Å, 2 Ho at 3.04 Å and 3 Cs (2 at 3.80 and 1 at 4.11 Å). The shortest Ho–Zn distance is 3.64 Å.", "Formation energy: −1.076 eV per atom, from bcc Cs (space group Im-3m), hcp Ho (space group P6_3/mmc), hcp Zn (space group P6_3/mmc) and trigonal Te (space group P3_121).", "Magnetism: no moments survive from a start with parallel spins. Ho's 4f moment is left out, since its 4f electrons are held in the core.", "Band gap (PBEsol): 1.25 eV, direct, at Γ. Spin–orbit coupling, which is left out, may narrow this gap. In our tests on 257 tellurides, pooled over methods from PBE and r²SCAN to hybrids and G₀W₀, it took 0.2 eV off the gap in the median, and up to 0.6."]}, "run_times": {"this_calculation": ["Our DFT code, PBEsol single point, 2 runs (12 atoms): 18 s (120 k-points) and 20 s (24 k-points, spin-polarised) on 4 vCPUs (AMD EPYC).", "Our DFT code, PBEsol relaxation (12 atoms, 24 k-points, 9 steps): 44 s on 4 vCPUs (AMD EPYC).", "Our DFT code, PBEsol single point with band energies, 2 runs (12 atoms, 24 k-points): 9 s (bands at 8 k-points) and 29 s (bands at 49 k-points) on 4 vCPUs (AMD EPYC).", "Together these used 8.0 vCPU-minutes."]}}